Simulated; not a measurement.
{"formula": "V5Ru6Zn", "space_group": "Cmmm", "property": "relaxed structure and formation energy", "method": {"name": "r²SCAN", "program": "dft", "known_error": "On magnetic metals in our tests, it missed measured formation enthalpies by 0.08 eV per atom and volumes by 2% on average. Its competing phases and elements may have used any of our builds. Put on one zero, their energies agreed within 0.13 meV per atom in nine of ten, but about one magnetic run in fifty ended in another state."}, "notes": ["A learned potential took the relaxation's first steps, and DFT finished it. No distortion of lower symmetry was looked for, except any that an order of spins or orbitals brings, so the crystal may be unstable against one.", "The hull is built from a list of measured and predicted phases of these elements, in the same method. Most of those were relaxed by a learned potential and then loosely by DFT, which in a few left the potential's cell as it was.", "In our tests the cohesive energies of 22 transition metals missed by 0.4 eV per atom on average, and a compound carries its elements' errors in proportion.", "The states at the Fermi level are averaged over about 0.1 eV.", "A label such as V1 counts that element's sites, in the structure's order.", "The formation energy is relative to bcc V, hcp Ru and hcp Zn.", "Our list of phases has no other structure of this formula, so none was compared.", "r²SCAN can give a metal moments that are too large, or that the real one lacks, and can choose the wrong order."], "structure": {"cell": {"a": 4.21, "b": 12.673, "c": 5.989}, "sites": [["V", "2a", 0, 0, 0], ["V", "4i", 0, 0.3303, 0], ["V", "4j", 0, 0.3386, 0.5], ["Ru", "4l", 0, 0.5, 0.2466], ["Ru", "8n", 0, 0.1683, 0.2524], ["Zn", "2d", 0, 0, 0.5]], "relaxed_in": "r²SCAN", "before_relaxation": {"source": "a guess, made by putting other elements into another crystal's structure, and relaxing or resizing it with learned potentials", "space_group": "Cmmm", "cell": {"a": 4.232, "b": 12.664, "c": 5.983}, "sites": [["V", "2a", 0, 0, 0], ["V", "4i", 0, 0.3318, 0], ["V", "4j", 0, 0.3375, 0.5], ["Ru", "4l", 0, 0.5, 0.2456], ["Ru", "8n", 0, 0.169, 0.249], ["Zn", "2d", 0, 0, 0.5]]}}, "values": {"formation_energy_eV_per_atom": -0.346, "energy_above_hull_meV_per_atom": 14, "cohesive_energy_eV_per_atom": 5.56, "band_gap_eV": 0.0, "states_at_fermi_level_per_eV_per_atom": 0.7, "unenhanced_sommerfeld_coefficient_mJ_per_K2_per_mol_of_atoms": 1.66, "density_g_per_cm3": 9.63, "volume_Å3_per_atom": 13.31, "magnetic_order": "ferromagnetic", "kind_of_order_is_decided_in_this_method": true, "net_moment_μB_per_formula_unit": 2.19, "dimensions_of_bonding": 3, "is_polar": false, "nearest_neighbours_Å": {"V–Ru": 2.55, "Ru–Zn": 2.59}, "neighbours": {"V1": "8 Ru (4 at 2.57 and 4 at 2.61 Å), 2 Zn at 2.99 Å and 4 V at 3.01 Å", "V2": "8 Ru (2 at 2.55, 4 at 2.59 and 2 at 2.61 Å) and 6 V (2 at 2.93, 2 at 3.00 and 2 at 3.01 Å)", "V3": "8 Ru (2 at 2.55, 4 at 2.58 and 2 at 2.62 Å), 2 Zn at 2.94 Å and 4 V (2 at 3.00 and 2 at 3.08 Å)", "Ru1": "6 V (2 at 2.55, 2 at 2.57 and 2 at 2.61 Å), 2 Zn at 2.59 Å and 6 Ru (1 at 2.95, 4 at 3.00 and 1 at 3.03 Å)", "Ru2": "7 V at 2.55 to 2.62 Å, 1 Zn at 2.60 Å and 6 Ru at 2.95 to 3.02 Å", "Zn": "8 Ru (4 at 2.59 and 4 at 2.60 Å) and 6 V (4 at 2.94 and 2 at 2.99 Å)"}, "lowest_mixture_of_other_formulas": [{"formula": "V3Ru4Zn", "space_group": "R-3m", "share_of_atoms": 0.667, "formation_energy_eV_per_atom": -0.376, "structure_is_by_analogy": true}, {"formula": "V5Ru3", "space_group": "Cmmm", "share_of_atoms": 0.167, "formation_energy_eV_per_atom": -0.367, "structure_is_from": "Alexandria"}, {"formula": "V3Ru5", "space_group": "Pbam", "share_of_atoms": 0.167, "formation_energy_eV_per_atom": -0.29, "structure_is_by_analogy": true}], "energy_above_that_mixture_meV_per_atom": 14}, "notes_on_the_results": {"notes": ["The relaxed crystal is itself among the listed phases, one built by analogy with a form of V₅Ru₆Ge."]}, "run_times": {"relaxation_and_ground_state": ["The learned potential PET-OMat, first guess at the structure, which DFT may not use (12 atoms): 10 s on 4 vCPUs (AMD EPYC).", "r²SCAN single point, 2 runs (12 atoms): 16 s (320 k-points, light settings) and 21 s (72 k-points, spin-polarised) on 4 vCPUs (AMD EPYC).", "r²SCAN single point, 26 runs (spin-polarised): from 11 s (12 atoms, 320 k-points, light settings) to 93 s (24 atoms, 192 k-points, light settings) on 16 vCPUs (AMD EPYC), summing to 18 min.", "r²SCAN relaxation, 2 runs (spin-polarised): 21 s (12 atoms, 216 k-points, 6 steps) and 53 s (24 atoms, 162 k-points, 5 steps) on 16 vCPUs (AMD EPYC).", "r²SCAN single point, 6 runs (spin-polarised, light settings): from 90 s (24 atoms, 160 k-points) to 11 min (48 atoms, 96 k-points) on 16 vCPUs (AMD EPYC), summing to 23 min.", "r²SCAN single point with band energies (12 atoms, 576 k-points, bands at 244 k-points, spin-polarised): 35 s on 16 vCPUs (AMD EPYC).", "Together these used 11 vCPU-hours."]}}